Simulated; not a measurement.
{"material": "amorphous Ti₀.₇Al₀.₃O₁.₈₅ on Si₃Ge", "family": "amorphous insulators on silicon, germanium and other cubic channels", "design": {"channel": "Si3Ge", "host": "Ti", "guest": "Al", "share": 0.3, "nitrogen": 0}, "what": "one periodic stack of amorphous Ti₀.₇Al₀.₃O₁.₈₅ and Si₃Ge(001), with two interfaces", "formula": "Al12Ti28Ge24O90Si64", "method": "A stack is periodic, with two abrupt interfaces on Si₃Ge(001), and has no native oxide, interlayer, hydrogen or fixed charge. The insulator has just enough extra anions to take the electrons of the faces' cut bonds. The channel is an unstrained, ordered cell of eight atoms, and not a random alloy. The insulator was melted and quenched between the faces by the learned potential PET-MAD, with every mass set to 25 u, under restraints that keep the channel whole, its back bonds free of anions, the anions apart and the film unpolarised. Then r²SCAN relaxed it for up to about eight steps at one k-point, with the channel's inner planes held, and lined up the two sides by the potentials at their atoms. The insulator's edges are medians over 6 cells of the glass alone, which PET-MAD quenched and r²SCAN relaxed. They are from PBE0 with 1/ε∞ of exact exchange, in one snapshot of PET-MAD's zero-point and 300 K vibrations. The channel's edges are HSE06's at r²SCAN's lattice, with the valence edge raised as spin–orbit coupling raises r²SCAN's. The code is our DFT code, but for the channel's lattice and spin–orbit shift and the glass's ε∞, which are VASP's.", "check_against_measurements": {"summary": "This method failed its check, against internal photoemission from one group on 12 channels and photoemission from seven groups on silicon. Between channels, a change in the insulator's conduction edge over the channel's valence edge was 0.68 eV off (root mean square), where 0.5 was allowed and predicting no change gives 0.70. A change of insulator was 0.69 eV off for electrons, against 0.64, and 0.87 for holes, against 0.92. Without silica, both were about twice as far off as predicting no change. Against internal photoemission, the conduction edges of insulators other than silica lay 0.5 eV too low on silicon, on average, and 0.5 eV too high on germanium. Barriers for holes were 0.7 eV too high on average, and Al₂O₃'s and HfO₂'s on silicon 0.9 to 2.3 eV too high. Nine of the alloy channels weren't compared, SiGe among them. The channel's gap, which the barrier for electrons subtracts, is unchecked, as are the density, the permittivity and the bonds.", "properties": {}}, "caveats": ["The potential feels no long-range field, and it sets where the ions near the interface end up, and so the interface's dipole. Melting eight pairs again in r²SCAN moved their mean barriers by up to 0.7 eV, and the standard errors leave that out.", "A stack has a gap if r²SCAN gives it over 0.3 eV at its one k-point. The others are averaged in, and the mean is unsound if they are the majority.", "By our own rule, a cell is partly crystallised if its cations' strongest Bragg peak is over half a perfect crystal's. Glassy ones have 0.15 to 0.4 of it, and some lie between.", "The hybrid's gaps of these glasses can miss those of real films by about 2 eV either way. Silica's is 9.9 eV against a measured 8.9 (Afanas'ev and Stesmans, 2000)."], "against_photoemission": "This very pair wasn't compared. In the check's TiO₂ on Si, the barrier for holes is 1.13 eV above one group's measured value. This design may miss by another amount.", "this_stack": {"electron_barrier_ev": null, "hole_barrier_ev": null, "r2scan_gap_at_one_k_point_ev": 0.298}, "mean_of_all_stacks": {"electron_barrier_ev": null, "hole_barrier_ev": null, "percent_with_a_gap": 20.0}, "partly_crystallised": false, "strongest_bragg_peak_of_the_cations": 0.216, "mean_atom_of_the_channel_faces": {"bonds_to_insulator_anions": 2.0, "bonds_to_insulator_cations": 0.0, "bonds_along_the_face": 0.0, "share_with_under_four_bonds": 0.0}, "largest_force_left_ev_angstrom": 0.069, "quench_ps": 14.1, "structure_from_learned_potential": {"lattice_angstrom": [[10.99, 0.0, 0.0], [0.0, 10.99, 0.0], [0.0, 0.0, 29.713]], "sites_fractional": [["Si", 0.0246, 0.0163, 0.4602], ["Si", 0.2294, 0.2189, 0.4665], ["Si", 0.9686, 0.4676, 0.4599], ["Si", 0.2798, 0.7639, 0.4638], ["Si", 0.4779, 0.9773, 0.4665], ["Si", 0.7624, 0.2648, 0.4619], ["Si", 0.5211, 0.5227, 0.4608], ["Si", 0.7271, 0.7269, 0.4633], ["Ge", 0.1241, 0.3651, 0.419], ["Si", 0.3755, 0.1217, 0.4194], ["Ge", 0.13, 0.8669, 0.4178], ["Si", 0.3803, 0.6279, 0.4154], ["Ge", 0.6194, 0.3704, 0.4166], ["Si", 0.8774, 0.1249, 0.4174], ["Ge", 0.621, 0.8727, 0.4187], ["Si", 0.8743, 0.6248, 0.4177], ["Si", 0.9988, 0.2476, 0.3697], ["Ge", 0.2514, 0.9994, 0.3702], ["Si", 0.9992, 0.7478, 0.3711], ["Ge", 0.2494, 0.4988, 0.3718], ["Si", 0.4952, 0.246, 0.371], ["Ge", 0.75, 0.9995, 0.3715], ["Si", 0.5005, 0.7507, 0.369], ["Ge", 0.7489, 0.4998, 0.3699], ["Si", 0.1236, 0.1264, 0.3236], ["Si", 0.3764, 0.3736, 0.3236], ["Si", 0.1236, 0.6264, 0.3236], ["Si", 0.3764, 0.8736, 0.3236], ["Si", 0.6236, 0.1264, 0.3236], ["Si", 0.8764, 0.3736, 0.3236], ["Si", 0.6236, 0.6264, 0.3236], ["Si", 0.8764, 0.8736, 0.3236], ["Si", 0.9986, 0.0014, 0.2784], ["Si", 0.2514, 0.2486, 0.2784], ["Si", 0.9986, 0.5014, 0.2784], ["Si", 0.2514, 0.7486, 0.2784], ["Si", 0.4986, 0.0014, 0.2784], ["Si", 0.7514, 0.2486, 0.2784], ["Si", 0.4986, 0.5014, 0.2784], ["Si", 0.7514, 0.7486, 0.2784], ["Ge", 0.1236, 0.3736, 0.2322], ["Si", 0.3764, 0.1264, 0.2322], ["Ge", 0.1236, 0.8736, 0.2322], ["Si", 0.3764, 0.6264, 0.2322], ["Ge", 0.6236, 0.3736, 0.2322], ["Si", 0.8764, 0.1264, 0.2322], ["Ge", 0.6236, 0.8736, 0.2322], ["Si", 0.8764, 0.6264, 0.2322], ["Si", 0.9986, 0.2486, 0.1849], ["Ge", 0.2514, 0.0014, 0.1849], ["Si", 0.9986, 0.7486, 0.1849], ["Ge", 0.2514, 0.5014, 0.1849], ["Si", 0.4986, 0.2486, 0.1849], ["Ge", 0.7514, 0.0014, 0.1849], ["Si", 0.4986, 0.7486, 0.1849], ["Ge", 0.7514, 0.5014, 0.1849], ["Si", 0.1236, 0.1264, 0.1387], ["Si", 0.3764, 0.3736, 0.1387], ["Si", 0.1236, 0.6264, 0.1387], ["Si", 0.3764, 0.8736, 0.1387], ["Si", 0.6236, 0.1264, 0.1387], ["Si", 0.8764, 0.3736, 0.1387], ["Si", 0.6236, 0.6264, 0.1387], ["Si", 0.8764, 0.8736, 0.1387], ["Si", 0.0007, 0.9988, 0.0935], ["Si", 0.254, 0.2516, 0.0918], ["Si", 0.0024, 0.4992, 0.0926], ["Si", 0.2524, 0.7503, 0.094], ["Si", 0.5021, 0.0018, 0.092], ["Si", 0.7527, 0.25, 0.0953], ["Si", 0.4964, 0.5011, 0.0934], ["Si", 0.7553, 0.7517, 0.0923], ["Ge", 0.1307, 0.3801, 0.0441], ["Si", 0.3881, 0.1348, 0.0458], ["Ge", 0.129, 0.8737, 0.0474], ["Si", 0.3789, 0.6336, 0.0475], ["Ge", 0.6227, 0.3691, 0.0501], ["Si", 0.8893, 0.1397, 0.0507], ["Ge", 0.6353, 0.8832, 0.0446], ["Si", 0.8902, 0.6343, 0.0473], ["Si", 0.0314, 0.2304, 0.0004], ["Ge", 0.2463, 0.0181, 0.0017], ["Si", 0.0252, 0.7409, 0.9978], ["Ge", 0.2361, 0.5321, 0.9969], ["Si", 0.5267, 0.239, 0.9971], ["Ge", 0.7513, 0.0443, 0.9995], ["Si", 0.5293, 0.7324, 0.0042], ["Ge", 0.7424, 0.5136, 0.0085], ["O", 0.7606, 0.7163, 0.6315], ["O", 0.0257, 0.0942, 0.6202], ["Al", 0.9225, 0.9297, 0.9199], ["Ti", 0.0037, 0.4297, 0.7046], ["Ti", 0.6258, 0.1263, 0.5507], ["O", 0.5329, 0.5392, 0.9129], ["Ti", 0.8598, 0.0424, 0.6272], ["O", 0.6536, 0.5131, 0.5886], ["O", 0.488, 0.7775, 0.9551], ["O", 0.6295, 0.1412, 0.982], ["O", 0.1953, 0.5949, 0.8348], ["O", 0.6214, 0.5709, 0.6751], ["Al", 0.1564, 0.14, 0.7582], ["Ti", 0.2739, 0.3265, 0.5718], ["O", 0.8113, 0.2489, 0.7682], ["O", 0.4589, 0.0092, 0.7808], ["O", 0.5112, 0.2833, 0.7939], ["O", 0.2404, 0.6932, 0.5086], ["Ti", 0.1516, 0.6405, 0.6629], ["O", 0.4627, 0.8115, 0.8727], ["Ti", 0.0263, 0.5754, 0.8291], ["O", 0.2596, 0.1886, 0.8065], ["O", 0.4608, 0.5786, 0.826], ["O", 0.9882, 0.5606, 0.7685], ["Ti", 0.5052, 0.1296, 0.8221], ["O", 0.8287, 0.8819, 0.8784], ["Ti", 0.1502, 0.0919, 0.8569], ["O", 0.6286, 0.6198, 0.4746], ["O", 0.9377, 0.9032, 0.5961], ["O", 0.2844, 0.4254, 0.78], ["Ti", 0.5229, 0.0137, 0.71], ["O", 0.9816, 0.7311, 0.8313], ["Al", 0.9556, 0.6873, 0.735], ["Ti", 0.7095, 0.802, 0.6801], ["O", 0.1248, 0.1163, 0.4781], ["O", 0.285, 0.2621, 0.5145], ["O", 0.0453, 0.135, 0.8063], ["O", 0.7086, 0.728, 0.8127], ["Ti", 0.9058, 0.8329, 0.5407], ["O", 0.8312, 0.4219, 0.6886], ["O", 0.2708, 0.7231, 0.6929], ["Ti", 0.8204, 0.7351, 0.855], ["O", 0.5784, 0.7626, 0.7285], ["O", 0.3862, 0.376, 0.8644], ["O", 0.1733, 0.6294, 0.6015], ["O", 0.7004, 0.6822, 0.9012], ["Al", 0.2701, 0.7238, 0.5649], ["Ti", 0.7617, 0.5495, 0.6316], ["O", 0.3753, 0.8736, 0.4785], ["O", 0.8811, 0.2371, 0.8623], ["O", 0.7729, 0.459, 0.9533], ["O", 0.0228, 0.5053, 0.5077], ["O", 0.6645, 0.4028, 0.8575], ["O", 0.0222, 0.0447, 0.8967], ["O", 0.47, 0.4814, 0.5098], ["O", 0.8618, 0.3702, 0.473], ["O", 0.6526, 0.106, 0.7316], ["Al", 0.2733, 0.3852, 0.7221], ["O", 0.2631, 0.9562, 0.8496], ["O", 0.6277, 0.5054, 0.7658], ["O", 0.5408, 0.2093, 0.5931], ["O", 0.2256, 0.2309, 0.7155], ["Ti", 0.4961, 0.5318, 0.5679], ["O", 0.9674, 0.9482, 0.5035], ["O", 0.1753, 0.4894, 0.6946], ["O", 0.6311, 0.6281, 0.9981], ["O", 0.4713, 0.3107, 0.9557], ["Ti", 0.4601, 0.2638, 0.6449], ["Ti", 0.5389, 0.477, 0.7107], ["O", 0.0376, 0.8256, 0.7386], ["O", 0.6091, 0.3225, 0.6825], ["O", 0.2897, 0.4876, 0.9449], ["Ti", 0.9423, 0.9596, 0.7282], ["O", 0.2176, 0.873, 0.5749], ["O", 0.4062, 0.4127, 0.5957], ["O", 0.2994, 0.9678, 0.9487], ["O", 0.7484, 0.0523, 0.5825], ["O", 0.0999, 0.818, 0.6565], ["O", 0.8421, 0.9264, 0.6783], ["O", 0.1203, 0.6396, 0.9798], ["O", 0.8489, 0.9864, 0.7744], ["O", 0.0448, 0.3141, 0.6606], ["O", 0.4516, 0.1293, 0.6773], ["O", 0.4018, 0.3848, 0.6872], ["O", 0.994, 0.6143, 0.6835], ["Ti", 0.5424, 0.4261, 0.8207], ["O", 0.2153, 0.9852, 0.7579], ["Al", 0.3262, 0.9222, 0.7941], ["O", 0.8728, 0.5542, 0.8668], ["O", 0.455, 0.0794, 0.8787], ["Al", 0.7444, 0.1035, 0.7803], ["Al", 0.6729, 0.6663, 0.7622], ["O", 0.0681, 0.3879, 0.8335], ["Ti", 0.1363, 0.1836, 0.6605], ["O", 0.9047, 0.5154, 0.6002], ["Al", 0.9184, 0.1704, 0.9135], ["Ti", 0.1093, 0.9315, 0.6125], ["Ti", 0.2138, 0.8952, 0.7013], ["Al", 0.5379, 0.6998, 0.9057], ["O", 0.1285, 0.1245, 0.9878], ["O", 0.9663, 0.8207, 0.9583], ["O", 0.0449, 0.0856, 0.7142], ["O", 0.8367, 0.0504, 0.9462], ["Ti", 0.951, 0.2768, 0.8098], ["O", 0.7664, 0.7824, 0.5118], ["O", 0.4177, 0.6711, 0.5776], ["O", 0.9634, 0.2703, 0.9551], ["O", 0.7037, 0.2187, 0.5092], ["O", 0.0248, 0.329, 0.7497], ["O", 0.6075, 0.9258, 0.667], ["Ti", 0.0353, 0.5464, 0.5659], ["Al", 0.4199, 0.4276, 0.9209], ["Ti", 0.3249, 0.5974, 0.7964], ["O", 0.7999, 0.7143, 0.7283], ["O", 0.6592, 0.0999, 0.8286], ["Ti", 0.7275, 0.5141, 0.8993], ["O", 0.2765, 0.2295, 0.6233], ["O", 0.5325, 0.0297, 0.5138], ["Ti", 0.3863, 0.9399, 0.8968], ["O", 0.2165, 0.0089, 0.6573], ["O", 0.4147, 0.5807, 0.7345], ["O", 0.1873, 0.2245, 0.8848], ["O", 0.3388, 0.7673, 0.7792], ["O", 0.8185, 0.1719, 0.6637], ["Al", 0.4154, 0.7429, 0.7244], ["O", 0.3877, 0.899, 0.7071], ["Ti", 0.2401, 0.3355, 0.8361], ["O", 0.1411, 0.4085, 0.575], ["O", 0.0002, 0.7085, 0.5473], ["Ti", 0.7563, 0.272, 0.7043]]}, "structure_after_r2scan": {"lattice_angstrom": [[10.99, 0.0, 0.0], [0.0, 10.99, 0.0], [0.0, 0.0, 29.713]], "sites_fractional": [["Si", 0.0196, 0.0153, 0.4591], ["Si", 0.2226, 0.2182, 0.4651], ["Si", 0.9667, 0.4661, 0.4596], ["Si", 0.2747, 0.7652, 0.4622], ["Si", 0.4732, 0.9754, 0.4652], ["Si", 0.7597, 0.2657, 0.4615], ["Si", 0.5135, 0.5252, 0.4574], ["Si", 0.7208, 0.7243, 0.4621], ["Ge", 0.1214, 0.3661, 0.4183], ["Si", 0.373, 0.1227, 0.42], ["Ge", 0.1256, 0.8679, 0.4171], ["Si", 0.3755, 0.6312, 0.4134], ["Ge", 0.6152, 0.3696, 0.4168], ["Si", 0.8733, 0.1248, 0.4177], ["Ge", 0.6188, 0.8731, 0.4184], ["Si", 0.8732, 0.6249, 0.4186], ["Si", 0.9968, 0.2461, 0.3694], ["Ge", 0.2507, 0.9993, 0.3699], ["Si", 0.9973, 0.7465, 0.3706], ["Ge", 0.2479, 0.4982, 0.3706], ["Si", 0.4936, 0.2444, 0.3704], ["Ge", 0.7489, 0.9992, 0.3708], ["Si", 0.4998, 0.7511, 0.368], ["Ge", 0.7482, 0.499, 0.3701], ["Si", 0.1236, 0.1264, 0.3236], ["Si", 0.3764, 0.3736, 0.3236], ["Si", 0.1236, 0.6264, 0.3236], ["Si", 0.3764, 0.8736, 0.3236], ["Si", 0.6236, 0.1264, 0.3236], ["Si", 0.8764, 0.3736, 0.3236], ["Si", 0.6236, 0.6264, 0.3236], ["Si", 0.8764, 0.8736, 0.3236], ["Si", 0.9986, 0.0014, 0.2784], ["Si", 0.2514, 0.2486, 0.2784], ["Si", 0.9986, 0.5014, 0.2784], ["Si", 0.2514, 0.7486, 0.2784], ["Si", 0.4986, 0.0014, 0.2784], ["Si", 0.7514, 0.2486, 0.2784], ["Si", 0.4986, 0.5014, 0.2784], ["Si", 0.7514, 0.7486, 0.2784], ["Ge", 0.1236, 0.3736, 0.2322], ["Si", 0.3764, 0.1264, 0.2322], ["Ge", 0.1236, 0.8736, 0.2322], ["Si", 0.3764, 0.6264, 0.2322], ["Ge", 0.6236, 0.3736, 0.2322], ["Si", 0.8764, 0.1264, 0.2322], ["Ge", 0.6236, 0.8736, 0.2322], ["Si", 0.8764, 0.6264, 0.2322], ["Si", 0.9986, 0.2486, 0.1849], ["Ge", 0.2514, 0.0014, 0.1849], ["Si", 0.9986, 0.7486, 0.1849], ["Ge", 0.2514, 0.5014, 0.1849], ["Si", 0.4986, 0.2486, 0.1849], ["Ge", 0.7514, 0.0014, 0.1849], ["Si", 0.4986, 0.7486, 0.1849], ["Ge", 0.7514, 0.5014, 0.1849], ["Si", 0.1236, 0.1264, 0.1387], ["Si", 0.3764, 0.3736, 0.1387], ["Si", 0.1236, 0.6264, 0.1387], ["Si", 0.3764, 0.8736, 0.1387], ["Si", 0.6236, 0.1264, 0.1387], ["Si", 0.8764, 0.3736, 0.1387], ["Si", 0.6236, 0.6264, 0.1387], ["Si", 0.8764, 0.8736, 0.1387], ["Si", 0.9992, 0.9984, 0.0943], ["Si", 0.2526, 0.2515, 0.0917], ["Si", 0.0008, 0.4989, 0.0928], ["Si", 0.2516, 0.7504, 0.094], ["Si", 0.5004, 0.0022, 0.0922], ["Si", 0.7506, 0.2515, 0.095], ["Si", 0.4952, 0.5021, 0.0934], ["Si", 0.7527, 0.7524, 0.0924], ["Ge", 0.1267, 0.3778, 0.0438], ["Si", 0.3834, 0.1311, 0.0453], ["Ge", 0.1232, 0.8712, 0.0479], ["Si", 0.3772, 0.6334, 0.0468], ["Ge", 0.6186, 0.3694, 0.0491], ["Si", 0.8842, 0.1351, 0.0512], ["Ge", 0.6302, 0.8814, 0.0442], ["Si", 0.8843, 0.6311, 0.0476], ["Si", 0.0249, 0.2252, 0.002], ["Ge", 0.2383, 0.0144, 0.003], ["Si", 0.0203, 0.7348, 0.9996], ["Ge", 0.2336, 0.5301, 0.9981], ["Si", 0.5224, 0.2353, 0.9977], ["Ge", 0.7439, 0.0405, 0.001], ["Si", 0.5243, 0.7337, 0.0025], ["Ge", 0.7346, 0.5167, 0.0081], ["O", 0.7273, 0.7256, 0.6285], ["O", 0.0145, 0.0817, 0.6213], ["Al", 0.9146, 0.9147, 0.9204], ["Ti", 0.9944, 0.4032, 0.7127], ["Ti", 0.6212, 0.1242, 0.5496], ["O", 0.5264, 0.5326, 0.9111], ["Ti", 0.85, 0.0307, 0.6265], ["O", 0.6305, 0.5324, 0.5734], ["O", 0.4816, 0.7807, 0.9527], ["O", 0.6269, 0.1397, 0.9813], ["O", 0.1742, 0.589, 0.8304], ["O", 0.6206, 0.5317, 0.6666], ["Al", 0.1379, 0.1335, 0.7593], ["Ti", 0.2529, 0.3172, 0.5724], ["O", 0.8086, 0.2151, 0.7738], ["O", 0.4474, 0.991, 0.7837], ["O", 0.507, 0.257, 0.801], ["O", 0.2264, 0.6929, 0.5056], ["Ti", 0.1327, 0.6211, 0.6648], ["O", 0.4435, 0.7929, 0.8705], ["Ti", 0.0138, 0.5468, 0.8271], ["O", 0.242, 0.1762, 0.8079], ["O", 0.4477, 0.5617, 0.8242], ["O", 0.9816, 0.515, 0.7665], ["Ti", 0.5046, 0.102, 0.827], ["O", 0.8483, 0.8611, 0.8724], ["Ti", 0.1415, 0.0765, 0.8598], ["O", 0.6214, 0.6183, 0.4739], ["O", 0.9247, 0.8913, 0.5956], ["O", 0.2782, 0.4068, 0.7809], ["Ti", 0.5051, 0.0018, 0.7145], ["O", 0.9407, 0.6981, 0.8068], ["Al", 0.9453, 0.6676, 0.7445], ["Ti", 0.7032, 0.7955, 0.6824], ["O", 0.1192, 0.1153, 0.4771], ["O", 0.2708, 0.2626, 0.5146], ["O", 0.0317, 0.1065, 0.8104], ["O", 0.6806, 0.7109, 0.8112], ["Ti", 0.8988, 0.8284, 0.5384], ["O", 0.8302, 0.3791, 0.7054], ["O", 0.2559, 0.708, 0.6933], ["Ti", 0.8086, 0.7209, 0.8479], ["O", 0.5662, 0.7291, 0.7228], ["O", 0.3778, 0.3656, 0.8659], ["O", 0.1504, 0.6177, 0.6011], ["O", 0.6909, 0.6804, 0.8983], ["Al", 0.2429, 0.7148, 0.563], ["Ti", 0.729, 0.5624, 0.6186], ["O", 0.3711, 0.8726, 0.4784], ["O", 0.8736, 0.2201, 0.8658], ["O", 0.7643, 0.4582, 0.9523], ["O", 0.0268, 0.4954, 0.5078], ["O", 0.6617, 0.4011, 0.8554], ["O", 0.016, 0.033, 0.9002], ["O", 0.4462, 0.4833, 0.5041], ["O", 0.8574, 0.3721, 0.4735], ["O", 0.6385, 0.0923, 0.7384], ["Al", 0.2657, 0.3683, 0.7226], ["O", 0.252, 0.9421, 0.8511], ["O", 0.6132, 0.4838, 0.763], ["O", 0.5321, 0.2016, 0.5939], ["O", 0.2233, 0.2114, 0.7152], ["Ti", 0.4662, 0.5281, 0.5623], ["O", 0.9641, 0.9455, 0.5029], ["O", 0.1655, 0.4715, 0.6965], ["O", 0.6259, 0.6305, 0.9923], ["O", 0.4673, 0.3047, 0.9554], ["Ti", 0.4426, 0.2432, 0.6439], ["Ti", 0.5313, 0.4557, 0.7073], ["O", 0.0345, 0.8076, 0.7371], ["O", 0.5953, 0.3, 0.6865], ["O", 0.2854, 0.4874, 0.9451], ["Ti", 0.9363, 0.939, 0.7283], ["O", 0.1978, 0.8652, 0.5735], ["O", 0.3873, 0.4039, 0.5922], ["O", 0.2816, 0.9559, 0.9488], ["O", 0.7422, 0.0467, 0.5808], ["O", 0.0869, 0.802, 0.6563], ["O", 0.8389, 0.9101, 0.6777], ["O", 0.1183, 0.6373, 0.9807], ["O", 0.8345, 0.9524, 0.7734], ["O", 0.0362, 0.2967, 0.6643], ["O", 0.4384, 0.1121, 0.6784], ["O", 0.391, 0.3709, 0.6853], ["O", 0.983, 0.598, 0.6886], ["Ti", 0.5301, 0.4087, 0.8223], ["O", 0.2053, 0.9734, 0.7583], ["Al", 0.3123, 0.9056, 0.7955], ["O", 0.8688, 0.5555, 0.8671], ["O", 0.4466, 0.059, 0.8826], ["Al", 0.7382, 0.0724, 0.7847], ["Al", 0.66, 0.6442, 0.7601], ["O", 0.0567, 0.3753, 0.8357], ["Ti", 0.128, 0.1677, 0.6621], ["O", 0.8795, 0.5103, 0.5994], ["Al", 0.9099, 0.1554, 0.9174], ["Ti", 0.095, 0.9176, 0.6138], ["Ti", 0.2005, 0.8784, 0.7026], ["Al", 0.5288, 0.6935, 0.9046], ["O", 0.1236, 0.1223, 0.9873], ["O", 0.9583, 0.8085, 0.9589], ["O", 0.0335, 0.0688, 0.7149], ["O", 0.8233, 0.0332, 0.9455], ["Ti", 0.941, 0.251, 0.8128], ["O", 0.7577, 0.7832, 0.5107], ["O", 0.3903, 0.6642, 0.5762], ["O", 0.9521, 0.2611, 0.9568], ["O", 0.6999, 0.2199, 0.5095], ["O", 0.0367, 0.2879, 0.755], ["O", 0.6013, 0.9213, 0.6743], ["Ti", 0.0171, 0.5356, 0.5662], ["Al", 0.4127, 0.4214, 0.922], ["Ti", 0.3141, 0.5805, 0.794], ["O", 0.7898, 0.6941, 0.7283], ["O", 0.6569, 0.0641, 0.8338], ["Ti", 0.7161, 0.5127, 0.8995], ["O", 0.2677, 0.2138, 0.623], ["O", 0.5305, 0.028, 0.5128], ["Ti", 0.3752, 0.9193, 0.9002], ["O", 0.2047, 0.9921, 0.6582], ["O", 0.4007, 0.5614, 0.7335], ["O", 0.1804, 0.2136, 0.8866], ["O", 0.3283, 0.7516, 0.7786], ["O", 0.8009, 0.1499, 0.6662], ["Al", 0.4019, 0.724, 0.7234], ["O", 0.3787, 0.882, 0.7081], ["Ti", 0.2304, 0.3192, 0.8389], ["O", 0.1172, 0.3938, 0.5792], ["O", 0.9852, 0.697, 0.5452], ["Ti", 0.7386, 0.2406, 0.7099]]}, "definitions": "The barrier for holes is the channel's valence edge less the insulator's, and that for electrons is the insulator's conduction edge less the channel's. By our own rule, the glass's valence edge passes over one filled level for every 20 anions, which in oxides usually puts it 0.2 to 0.7 eV under the highest, and with nitrogen can put it further. Its conduction edge passes over up to as many empty levels that are spread over fewer than ten atoms.", "notes_on_the_results": {"why_null": "Most of this design's stacks have no gap, so charge can cross their interfaces and pin the line-up. The mean barriers are left null, as are those of each stack with no gap."}, "run_times": ["r²SCAN and HSE06 on the channel's crystal in our DFT code (8 atoms): 120 s on 16 vCPUs (Intel Xeon).", "melt, quench and vibrations of the glass with PET-MAD, 6 runs (114 atoms): 1,011 to 3,259 s each on 4 vCPUs (AMD EPYC, Intel Xeon).", "r²SCAN relaxation of the glass in our DFT code, 6 runs (114 atoms): 155 to 1,145 s each on 16 vCPUs (AMD EPYC, Intel Xeon).", "levels of the glass in our DFT code, once with HSE06 and twice with dielectric-dependent PBE0, 6 runs (114 atoms): 428 to 789 s each on 16 vCPUs (AMD EPYC, Intel Xeon).", "melt and quench of the insulator on the channel with PET-MAD, 10 runs (218 atoms): 597 to 5,434 s each on 16 vCPUs (AMD EPYC, Intel Xeon).", "r²SCAN relaxation of the stack in our DFT code, 10 runs (218 atoms): 135 to 480 s each on 16 vCPUs (AMD EPYC, Intel Xeon)."]}